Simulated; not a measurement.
{"series": "Ions by the loss of Cl from MCl5(PMe3), in the gas", "what_changes": "the central atom, M", "about": "These values are gathered from the members' own records, and the series may have further members that aren't given here. A pair of members is compared in the methods that have both. The methods disagree on it if two put it in opposite orders, each by more than any stated margin, and it's otherwise too close to tell if one is within that margin. Signs are counted likewise. A percentage is null where the mean size is within the margin. Agreement between methods doesn't show that they're right.", "quantities": [{"quantity": "the threshold at 0 K of dissociative attachment, with the electron on what is lost, in eV", "methods_and_checks": ["A threshold is the least energy that an electron has to bring for the parts at rest, with no barrier or resonance calculated, and a negative one means that the step gives out energy. Single points in PySCF, in a triple-zeta basis with diffuse functions (quadruple zeta for CCSD(T)), on ωB97X-D3(BJ) structures, with a shared spin–orbit shift and, unless the value is vertical, zero-point energy. A member may never have been made. Each ion has the lowest form that any start reached. Other isomers weren't searched for, and may lie lower. Thresholds of attachment aren't checked against measurements."], "members": [{"member": "e⁻ + NbCl5(PMe3) → NbCl4(PMe3) + Cl⁻", "ωB97M-V": -0.77, "PBE0-D3(BJ)": -0.57, "r²SCAN-D4": -0.4, "B2GP-PLYP-D3(BJ)": -0.4}, {"member": "e⁻ + TaCl5(PMe3) → TaCl4(PMe3) + Cl⁻", "ωB97M-V": 0.01, "PBE0-D3(BJ)": 0.17, "r²SCAN-D4": 0.28, "B2GP-PLYP-D3(BJ)": 0.31}, {"member": "e⁻ + WCl5(PMe3) → WCl4(PMe3) + Cl⁻", "ωB97M-V": -1.04, "PBE0-D3(BJ)": -0.82, "r²SCAN-D4": -0.71, "B2GP-PLYP-D3(BJ)": -0.71}], "agreement": {"margin": 0.05, "all methods": {"on_each_member's_sign": {"agree": 2, "disagree": 0, "too_close_to_tell": 1}, "on_each_pair's_order": {"agree": 3, "disagree": 0}}, "PBE0-D3(BJ) against ωB97M-V": {"on_each_member's_sign": {"agree": 2, "disagree": 0, "too_close_to_tell": 1}, "on_each_pair's_order": {"agree": 3, "disagree": 0}, "mean_difference": 0.193, "mean_absolute_difference_as_percent_of_the_mean_size": 31.9, "mean_absolute_difference_in_changes_between_members_as_percent_of_their_mean_size": 5.7}, "r²SCAN-D4 against ωB97M-V": {"on_each_member's_sign": {"agree": 2, "disagree": 0, "too_close_to_tell": 1}, "on_each_pair's_order": {"agree": 3, "disagree": 0}, "mean_difference": 0.323, "mean_absolute_difference_as_percent_of_the_mean_size": 53.3, "mean_absolute_difference_in_changes_between_members_as_percent_of_their_mean_size": 9.5}, "B2GP-PLYP-D3(BJ) against ωB97M-V": {"on_each_member's_sign": {"agree": 2, "disagree": 0, "too_close_to_tell": 1}, "on_each_pair's_order": {"agree": 3, "disagree": 0}, "mean_difference": 0.333, "mean_absolute_difference_as_percent_of_the_mean_size": 54.9, "mean_absolute_difference_in_changes_between_members_as_percent_of_their_mean_size": 6.7}}}, {"quantity": "the threshold at 0 K of dissociative ionisation, in eV", "methods_and_checks": ["A threshold is the least energy that an electron has to bring for the parts at rest, with no barrier or resonance calculated, and a negative one means that the step gives out energy. Single points in PySCF, in a triple-zeta basis with diffuse functions (quadruple zeta for CCSD(T)), on ωB97X-D3(BJ) structures, with a shared spin–orbit shift and, unless the value is vertical, zero-point energy. A member may never have been made. Each ion has the lowest form that any start reached. Other isomers weren't searched for, and may lie lower. The check that follows covers only the members that are marked as within it. On 16 measured thresholds of dissociative ionisation (of halomethanes, three hydrides and three carbonyls), ωB97M-V is off by a mean of 0.25 eV (2.1%), which passes the limit of 3% that was set beforehand, as do its trends."], "members": [{"member": "e⁻ + TaCl5(PMe3) → TaCl4(PMe3)⁺ + Cl + 2 e⁻", "ωB97M-V": 10.18, "PBE0-D3(BJ)": 10.09, "r²SCAN-D4": 10.12, "B2GP-PLYP-D3(BJ)": 10.14}, {"member": "e⁻ + WCl5(PMe3) → WCl4(PMe3)⁺ + Cl + 2 e⁻", "ωB97M-V": 10.07, "PBE0-D3(BJ)": 9.99, "r²SCAN-D4": 10.02, "B2GP-PLYP-D3(BJ)": 10.03}], "agreement": {"margin": 0.05, "all methods": {"on_each_member's_sign": {"agree": 2, "disagree": 0}, "on_each_pair's_order": {"agree": 1, "disagree": 0}}, "PBE0-D3(BJ) against ωB97M-V": {"on_each_member's_sign": {"agree": 2, "disagree": 0}, "on_each_pair's_order": {"agree": 1, "disagree": 0}, "mean_difference": -0.085, "mean_absolute_difference_as_percent_of_the_mean_size": 0.8, "mean_absolute_difference_in_changes_between_members_as_percent_of_their_mean_size": 9.1}, "r²SCAN-D4 against ωB97M-V": {"on_each_member's_sign": {"agree": 2, "disagree": 0}, "on_each_pair's_order": {"agree": 1, "disagree": 0}, "mean_difference": -0.055, "mean_absolute_difference_as_percent_of_the_mean_size": 0.5, "mean_absolute_difference_in_changes_between_members_as_percent_of_their_mean_size": 9.1}, "B2GP-PLYP-D3(BJ) against ωB97M-V": {"on_each_member's_sign": {"agree": 2, "disagree": 0}, "on_each_pair's_order": {"agree": 1, "disagree": 0}, "mean_difference": -0.04, "mean_absolute_difference_as_percent_of_the_mean_size": 0.4, "mean_absolute_difference_in_changes_between_members_as_percent_of_their_mean_size": 0.0}}}, {"quantity": "the threshold at 0 K of dissociative attachment, with the electron on what remains, in eV", "methods_and_checks": ["A threshold is the least energy that an electron has to bring for the parts at rest, with no barrier or resonance calculated, and a negative one means that the step gives out energy. Single points in PySCF, in a triple-zeta basis with diffuse functions (quadruple zeta for CCSD(T)), on ωB97X-D3(BJ) structures, with a shared spin–orbit shift and, unless the value is vertical, zero-point energy. A member may never have been made. Each ion has the lowest form that any start reached. Other isomers weren't searched for, and may lie lower. Thresholds of attachment aren't checked against measurements."], "members": [{"member": "e⁻ + TaCl5(PMe3) → TaCl4(PMe3)⁻ + Cl", "ωB97M-V": 1.79, "PBE0-D3(BJ)": 2.01, "r²SCAN-D4": 2.2, "B2GP-PLYP-D3(BJ)": 2.19}, {"member": "e⁻ + WCl5(PMe3) → WCl4(PMe3)⁻ + Cl", "note": "ωB97M-V lies 0.32 eV outside the other functionals' range for this value, so the main value is unsure. In smaller compounds of transition metals where it did so, CCSD(T) usually lay towards the others.", "ωB97M-V": 0.38, "PBE0-D3(BJ)": 0.7, "r²SCAN-D4": 0.94, "B2GP-PLYP-D3(BJ)": 0.83}], "agreement": {"margin": 0.05, "all methods": {"on_each_member's_sign": {"agree": 2, "disagree": 0}, "on_each_pair's_order": {"agree": 1, "disagree": 0}}, "PBE0-D3(BJ) against ωB97M-V": {"on_each_member's_sign": {"agree": 2, "disagree": 0}, "on_each_pair's_order": {"agree": 1, "disagree": 0}, "mean_difference": 0.27, "mean_absolute_difference_as_percent_of_the_mean_size": 24.9, "mean_absolute_difference_in_changes_between_members_as_percent_of_their_mean_size": 7.1}, "r²SCAN-D4 against ωB97M-V": {"on_each_member's_sign": {"agree": 2, "disagree": 0}, "on_each_pair's_order": {"agree": 1, "disagree": 0}, "mean_difference": 0.485, "mean_absolute_difference_as_percent_of_the_mean_size": 44.7, "mean_absolute_difference_in_changes_between_members_as_percent_of_their_mean_size": 10.6}, "B2GP-PLYP-D3(BJ) against ωB97M-V": {"on_each_member's_sign": {"agree": 2, "disagree": 0}, "on_each_pair's_order": {"agree": 1, "disagree": 0}, "mean_difference": 0.425, "mean_absolute_difference_as_percent_of_the_mean_size": 39.2, "mean_absolute_difference_in_changes_between_members_as_percent_of_their_mean_size": 3.5}}}]}